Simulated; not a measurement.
{"film": "Mo3Si", "face": "Mo₃Si(110)", "precursor": "Mo(C6H6)2", "co_reactants": ["SiHCl3", "H2"], "abbreviations": {"C6H6": "benzene, C6H6"}, "about": "A calculated cycle of thermal atomic layer deposition (ALD), in growth on one face of the film itself, so it says nothing of nucleation on another material. Its values are calculated, and use a measurement only where they say so. The precursor and the process may never have been tried, and volatility wasn't calculated. * marks an adsorbed species, (g) a gas and (s) a solid. Formulas show which atoms are joined, and no multiple bonds.", "caveat": "In rev-vdW-DF2's tests of this slab with Cl, CO and an adatom, a finer k-mesh than the energies' moved an energy of adsorption by up to 0.008 eV (0.5%), a wider cell (where the site was the same) by 0.005 eV (0.3%), and more held layers by 0.05 eV (3.1%), where the percentages are of those energies' mean size.", "series": ["Thermal ALD on Mo₃Si(110) with SiHCl3 and then H2, in which the metal's precursor changes", "Thermal ALD on Mo₃Si(110) from Mo(C6H6)2, in which the co-reactant changes", "Thermal ALD from Mo(C6H6)2 and SiHCl3 and then H2, in which the film or its face changes"], "conditions": "Mo(C6H6)2 at 10 Pa for 2 s, then SiHCl3 at 100 Pa for 10 s, then H2 at 100 Pa for 10 s, each followed by 5 s in vacuum.", "method": {"slab": "The slab was cut from the crystal at rev-vdW-DF2's lattice (a = 4.891 Å), and is 6.7 Å thick, with its lowest 44% of atoms held and Si outermost. In rev-vdW-DF2 it had the lowest surface energy of 15 endings of 5 low-index faces that aren't polar, each in its smallest cell, at chemical potentials midway between those of the film's equilibria with its two neighbouring solids.", "dft": "Plane-wave PAW DFT in our DFT code. Each adsorbed fragment and each step was calculated alone on a slab about 11 to 14 Å wide. Learned potentials proposed poses and paths, and rev-vdW-DF2 gave the structures and the adsorbates' harmonic vibrations. r²SCAN+rVV10, optB88-vdW and RPBE are single points on those. optB88-vdW is close kin to rev-vdW-DF2, so their agreement shows little. RPBE has no dispersion, and can leave a molecule unbound on those structures, which acts as a false barrier to its landing, so its kinetics means little for bulky precursors.", "network": "The steps were listed by rule: the loss of each ligand, the scissions of small fragments, chosen transfers of H and of ligands, and the ways to volatile products. A step outside that list may be faster. A metal complex or silane that any of our cycles doses is taken only in the pose in which it lands, even where a step makes it on the face. Some have a form that is lower by 0.2 to about 2 eV, so such a step can be far too slow. A larger ligand breaks down only by the one or two routes that a rough search with the learned potential PET-MAD found easiest, and takes H in one order. That choice matters: for one Ru precursor, adding other cycles' carbon fragments cut the growth 7 to 600 times, and the precursor's own deposition thousands of times.", "rates": "Harmonic transition-state theory, on the adsorbates' own modes less a saddle's lowest, with those under 50 cm⁻¹ raised to that, and ideal gases with their full entropy. There's no tunnelling, and equivalent paths count once. Diffusion and a molecule's landing in its adsorbed state are assumed to have no barrier. An atom joins or leaves a solid, with no barrier, as a bare adatom. On a flat face a lone one usually lies well above the solid, so the last ligand may leave more easily at a real step or island. A metal atom can also do so with one of the face's O, as at a kink, and in a further run with one halogen. Either can give etching, which may or may not be real. Where DFT's layers of a compound film's own elements, or of Al or Zn, gather into islands, atoms also pass straight between those and the solids, which can speed etching as well as growth, though a step's values are a lone adatom's. Other atoms first have to leave theirs.", "simulation": "Our own mean-field rate equations, with 15 sites a nm² and nothing fitted to measurements, ran from the clean face for up to 100 cycles. Residues can go on building up for thousands, so even a growth that isn't marked as still changing may later fall, or stop. By-products never return, one with a metal, Si or B but no C or H leaves no faster than its vapour pressure in that functional allows (where it isn't also a reactant, and the calculated solids and 100 Pa of O2 can make it up; RPBE's is often many powers of ten above the others', and can give false etching), and the face keeps its structure. In a cycle, residues stay on top and block the face, and a solid that their chemical potentials favour is only noted. The precursor was also run by itself, on the steps that all its cycles on this face share, and once more with its metal's carbides, nitrides, oxides and phosphides free to grow and one atomic layer of the film within reach. Any carbon of its own can also become graphite, with no barrier, in a third such run, and in no other. In those three its own O, and its N except on a nitride, are crowded as its other fragments are. No other solid has a surface of its own, so the model can miss the growth of an oxide that ends a real window. The cycles ended sooner only where they repeated exactly, or were very slow to integrate. Any others are marked as still changing if their deposit varied by over 5% plus 0.005 atoms a nm² in the last 30, unless they swing. A swing's mean can depend on the time steps. The metal and each calculated compound of the film's two elements can grow, with no barrier to nucleation or to mixing, though a bare metal atom reaches a compound only through its pure solid, and one atomic layer of the earlier film can react in each cycle, or in the whole of a reactant's run by itself. Many windows rest on that depth. Si or B that nothing takes up stays adsorbed, so its dose limits itself by assumption. Bare foreign adatoms that are under 1e-20 a site name no solid, unless the face also holds islands of them, or bare carbon chains.", "crowding": "A fragment's binding weakens as in DFT's layers of it, or of one with the same two or more atoms other than H, and steeply beyond the densest, which a small cell can make too sharp for a large ligand. Any other, and NH3, is raised by the layer's spreading pressure times its van der Waals footprint, and if it's volatile by at most its binding. Any attraction in DFT's layers is left out, unless single atoms gather into islands. A gas with a calculated vapour pressure counts as volatile above 1e-4 Pa, a sharp switch that can itself start or stop the growth. Only this cycle's own layers lend their curves, so another cycle on this face may crowd the same fragment differently. A molecule that may lie on top of the layer takes almost no room, so one that evaporates slowly can pile up past a layer. A metal complex's saddle is raised as its reactants are, and any other by the mean of its two sides. There are no hydrogen bonds between unlike species, so NH3 and H2O are hindered too much. In 5678 of our rev-vdW-DF2 calculations of a fragment or a saddle in a layer of another, made after this rule was chosen, the mean rise was 0.52 eV, and 0.80 eV by this rule, whose mean error was 0.50 eV (77% of the rises' mean size). 40% of those layers were of O, CO, Cl or F, and 75% on pure metals. A full layer can jam, since a step's products need their whole size in it, which can give a false lack of growth. Growth can be very sensitive to those sizes: making one residue 7% smaller cut one cycle's a hundredfold, and giving fragments that differ only in H their own sizes, in place of one, moved some onsets by over 200 K, in several functionals alike. The model also assumes that H crowds only H, that bare metal atoms crowd only each other, that a co-reactant's own O, N, halogen, Si, B, Al or Zn species crowd only each other (but for O beside a halide or oxide precursor), and that all the rest crowd each other. In DFT's layers those groups do crowd each other. The assumption stands in for a real layer's defects and for reactions on top of it, so the groups' amounts can add up to more than a real face holds. One further run has a single group. Where a layer was calculated in two cells, and its lone fragment binds more strongly in the wider one than in the narrower, that gain is left out, as is any smaller repulsion."}, "checks_against_measurements": ["This model missed our pass mark against published processes (70% of each outcome right, and temperatures within 50 K, better than guessing their median and 75% in order). So did an earlier version, whose cases guided its changes. It ran at its own doses, on flat faces, and is fitted to no case, but wasn't built blind to any. Growth counted, self-limited or not, at any temperature that the paper tried, unless one foreign solid stayed favoured. The figures are rev-vdW-DF2's. Its new cases are too few for a pass. Of 6 processes that grew the metal, it grew it in 3, but all of those are just old cases with one more dose. In 6 that grew an oxide or a nitride, it grew no metal, but nothing else either. For 7 precursors, its temperatures of decomposition were a mean 219 K from the published ones (42% of the absolute temperature; +162 K with its sign), or 120 K (23%; +40 K) if their carbon can become graphite, against 85 K for guessing their median. Many of the published ones are only upper bounds, and one is disputed. On the old cases, which are no test of the changes, it grew the metal in 19 of the 24 that did (RPBE in 4, and rev-vdW-DF2 in 2 if every adsorbate crowds every other), and wrongly in 3 of the 11 that didn't. It was off by 78 K (16%; +58 K) in 18 lowest reported temperatures of growth, against 47 K for guessing, and by 267 K (50%; +255 K) in 8 of decomposition, or 126 K (24%; +37 K) with graphite, against 86 K. Temperatures outside 50 to 650 °C count as those ends, and without graphite 9 of the 15 precursors didn't decompose below 650 °C. Most of the processes that grew the metal burn the ligands of Ru, Rh or Ir, and none confirms the model's growth from a chloride, or of a silicide or an aluminide.", "Against the tabulated enthalpies of 26 whole reactions of 12 precursors (halides, carbonyls and RuO₄), for each molecule of precursor, the mean absolute error was 1.57 eV (47% of the mean size) in rev-vdW-DF2, 1.59 (47%) in r²SCAN+rVV10, 1.94 (57%) in optB88-vdW and 1.76 (52%) in RPBE. Every one was too far uphill in every method, so the methods' spread doesn't show this error. VASP repeated three of them in all but RPBE, and was a further 0.05 to 0.36 eV uphill (2% to 13% of the error). In rev-vdW-DF2, 93 differences between them of over 0.3 eV (5.1 on average) were 15% off, and 95% had the right sign. So rev-vdW-DF2 missed our pass mark (0.5 eV and 15%). For 3 that burn two precursors' ligands, the mean absolute error was 5.53 eV (8.9% of the mean size) in rev-vdW-DF2, 4.46 (7.1%) in r²SCAN+rVV10, 5.67 (9.1%) in optB88-vdW and 4.88 (7.8%) in RPBE. So rev-vdW-DF2 missed our pass mark (the same).", "Against 15 barriers of small molecules on Ru, Rh, Ir and NiAl, derived from measurements (three are those of functionals that match molecular beams, one of them RPBE), the mean absolute error was 0.41 eV (46% of the mean size) in rev-vdW-DF2, 0.50 (55%) in r²SCAN+rVV10, 0.35 (39%) in optB88-vdW and 0.16 (18%) in RPBE. On average rev-vdW-DF2 put the 7 from the gas 0.56 eV (77%) too low, the 5 splittings on the surface 0.29 eV (31%) too low and the 3 recombinations 0.28 eV (22%) too high. In rev-vdW-DF2, 29 differences between them of over 0.2 eV (0.87 on average) were 58% off, and 86% had the right sign. So rev-vdW-DF2 missed our pass mark (0.2 eV and 25%, with differences under 50% off and 85% right in sign). RPBE met it. Trends between faces are barely tested. No measured case had a halogen, a precursor or a large ligand, or was on Mo or a silicide.", "Against 9 binding energies of H, O and small molecules on Ru, Rh and Ir, derived from measurements, the mean absolute error was 0.33 eV (29% of the mean size) in rev-vdW-DF2, 0.49 (43%) in r²SCAN+rVV10, 0.33 (29%) in optB88-vdW and 0.29 (25%) in RPBE. In rev-vdW-DF2, all of them were too strong. RPBE's error is mostly that of NH₃ and two alkanes, which it binds too weakly or not at all. In rev-vdW-DF2, 7 differences between them of over 0.2 eV (0.61 on average) were 25% off, and 100% had the right sign. So rev-vdW-DF2 missed our pass mark (0.2 eV and 25%, with differences under 50% off and 85% right in sign). Trends between faces are barely tested. No measured case had a halogen, a precursor or a large ligand, or was on Mo or a compound."], "this_network": {"fragments": 70, "steps": {"with a saddle": 82, "with no saddle on their lowest proposed path": 2, "with an estimated top": 2, "dropped, since a fragment of theirs falls apart by itself": 1}, "layers": 13}, "how_steps_are_given": "Each functional's list is the reaction energy and the barrier (electronic, in eV), and log10 of the rate constant per second at 200, 300 and 400 °C. All are for the bare face, and count from reactants that lie apart, so crowding changes them. A rate is the constant times each reactant's coverage, and a landing's is for one site at its dose's pressure. The bonds and the prefactor are rev-vdW-DF2's, and the prefactor goes with the electronic barrier at 300 °C. The lists of fastest steps rank only scissions, chosen transfers and desorption, and not additions or most other reverse steps, which may be faster.", "cycle": {"simulation": "rev-vdW-DF2's at 325 °C", "outcome": "self-limited growth, off the film's composition, with solid C favoured", "its last cycle's balance for each Mo atom, to two figures, without traces but with side reactions, which an endless supply of gas can make huge": "Mo(C6H6)2(g) + 590 SiHCl3(g) → 0.012 Mo5Si3(s) + 0.94 MoSi2(s) + 1.6 C6H6(g) + 260 SiCl4(g) + 0.11 SiH2Cl2(g) + 320 SiCl2(g) + 1.2 C2H4(g) + 260 H2(g) + 0.19 CH4(g) + 71 HCl(g)", "route": "One closed route along that cycle's net flows, for one unit of MoSi2. Others run beside it, so its net reaction needn't be the balance. This route uses up MoSi2 in the dose of Mo(C6H6)2, unlike the simulated dose as a whole, which gains it. On balance this route takes up no H2.", "net": {"reaction": "Mo(C6H6)2(g) + 4 SiHCl3(g) → MoSi2(s) + 2 C6H6(g) + 2 SiCl4(g) + 4 HCl(g)", "electronic energy, and free energy at 200, 300 and 400 °C with each gas at 1 bar, in eV": {"rev-vdW-DF2": [0.08, -1.72, -2.08, -2.44], "r²SCAN+rVV10": [0.2, -1.59, -1.95, -2.31], "optB88-vdW": [0.52, -1.28, -1.64, -2.0], "RPBE": [-0.17, -1.96, -2.32, -2.68]}, "agreement": "The functionals agree on the sign at 300 °C, where they differ by up to 0.68 eV, or 34% of its mean size.", "by_other_methods": {"about": "Enthalpy at 298 K, partly from measurement. The gases and the solid's free atoms are in each method, in Gaussians, with rev-vdW-DF2's vibrations. The atoms condense by their elements' measured enthalpies of sublimation (CRC Handbook, 2000), and a compound forms from its elements in rev-vdW-DF2. It has no spin–orbit coupling, whose lowering of a heavy atom would put deposition further downhill. No rate or simulation uses it. Against the tabulated enthalpies of 12 reductions of gaseous halides and oxides by H₂, the mean absolute error was 0.46 eV (20% of the mean size) in ωB97M-V, 0.55 (23%) in ωB97M(2) and 0.35 (15%) in CCSD(T). So ωB97M-V missed our pass mark (0.5 eV and 15%). On the 26 reactions by which the slabs' methods were checked, the mean absolute error was 0.72 eV (21% of the mean size) in ωB97M-V, 0.85 (25%) in ωB97M(2) and 0.32 (9.4%) in CCSD(T). On the 3 that burn ligands, the mean absolute error was 1.68 eV (2.7% of the mean size) in ωB97M-V, 1.68 (2.7%) in ωB97M(2) and 0.32 (2.1%) in CCSD(T) (on the 1 that gave a value). No scored case had Rh or Ir.", "enthalpy_at_25_°C_eV": {"CCSD(T)": -0.33, "ωB97M-V": -0.52, "ωB97M(2)": 0.21}}}, "doses": [{"dose": "Mo(C6H6)2", "sum": "3/7 MoSi2(s) + Mo(C6H6)2(g) → 2/7 Mo5Si3(s) + 2 cyclo[CCCHCHCHCH]* + 2 H2(g)", "steps": [{"step": "Mo(C6H6)2(g) → Mo(C6H6)2*", "rev-vdW-DF2": [-0.96, 0.0, 3.7, 3.7, 3.6], "r²SCAN+rVV10": [-1.09, 0.0, 3.7, 3.7, 3.6], "optB88-vdW": [-1.08, 0.0, 3.7, 3.7, 3.6], "RPBE": [-0.01, 0.0, -0.4, -0.1, 0.1]}, {"step": "Mo(C6H6)2* → Mo(cyclo[CCHCHCHCHCH])(C6H6)* + H*", "rev-vdW-DF2": [-1.42, 0.62, 6.7, 7.7, 8.4], "r²SCAN+rVV10": [-1.4, 0.68, 6.1, 7.2, 7.9], "optB88-vdW": [-1.35, 0.7, 5.9, 7.0, 7.8], "RPBE": [-0.58, 1.02, 2.5, 4.2, 5.4], "bonds_at_the_saddle": "C–H 1.49 Å", "log10_prefactor": 13.2}, {"step": "Mo(cyclo[CCHCHCHCHCH])(C6H6)* → Mo(C6H6)* + cyclo[CCHCHCHCHCH]*", "rev-vdW-DF2": [-0.59, 0.44, 8.1, 8.9, 9.5], "r²SCAN+rVV10": [-0.62, 0.37, 8.8, 9.5, 10.0], "optB88-vdW": [-0.45, 0.43, 8.2, 8.9, 9.5], "RPBE": [-0.43, 0.3, 9.5, 10.1, 10.5], "bonds_at_the_saddle": "Mo–C 3.04 Å", "log10_prefactor": 12.7}, {"step": "Mo(C6H6)* → Mo(cyclo[CCHCHCHCHCH])* + H*", "rev-vdW-DF2": [0.54, 1.67, -3.7, -0.9, 1.1], "r²SCAN+rVV10": [0.52, 1.75, -4.6, -1.6, 0.5], "optB88-vdW": [0.63, 1.75, -4.6, -1.6, 0.5], "RPBE": [0.8, 1.85, -5.6, -2.5, -0.2], "bonds_at_the_saddle": "C–H 1.77 Å", "log10_prefactor": 13.8}, {"step": "Mo(cyclo[CCHCHCHCHCH])* → Mo* + cyclo[CCHCHCHCHCH]*", "note": "Its lowest proposed path had no saddle. Any further barrier is the height of a pose on that path over the lowest one.", "rev-vdW-DF2": [1.49, 1.56, -2.1, 0.9, 3.1], "r²SCAN+rVV10": [1.64, 1.7, -3.5, -0.2, 2.1], "optB88-vdW": [1.39, 1.39, -0.6, 2.0, 3.9], "RPBE": [1.49, 1.49, -1.6, 1.2, 3.2], "log10_prefactor": 14.7}, {"step": "cyclo[CCHCHCHCHCH]* → cyclo[CCCHCHCHCH]* + H*", "times": "2", "rev-vdW-DF2": [0.37, 0.78, 6.4, 7.7, 8.5], "r²SCAN+rVV10": [0.4, 0.85, 5.7, 7.1, 8.0], "optB88-vdW": [0.41, 0.81, 6.1, 7.4, 8.3], "RPBE": [0.28, 0.66, 7.7, 8.8, 9.5], "bonds_at_the_saddle": "C–H 1.62 Å", "log10_prefactor": 14.5}, {"step": "2 H* → H2*", "times": "2", "rev-vdW-DF2": [-0.2, 0.04, 13.0, 13.1, 13.1], "r²SCAN+rVV10": [-0.16, 0.1, 13.0, 13.1, 13.1], "optB88-vdW": [-0.27, 0.0, 13.0, 13.1, 13.1], "RPBE": [-0.3, 0.0, 13.0, 13.1, 13.1], "bonds_at_the_saddle": "H–H 1.39 Å", "log10_prefactor": 13.4}, {"step": "H2* → H2(g)", "times": "2", "rev-vdW-DF2": [0.38, 0.38, 11.6, 12.2, 12.5], "r²SCAN+rVV10": [0.45, 0.45, 10.9, 11.5, 12.0], "optB88-vdW": [0.32, 0.32, 12.2, 12.6, 12.9], "RPBE": [0.16, 0.16, 13.0, 13.1, 13.1], "log10_prefactor": 15.5}, {"step": "Mo* → Mo(s)", "reaction_energy_eV": {"rev-vdW-DF2": -1.19, "r²SCAN+rVV10": -1.27, "optB88-vdW": -1.19, "RPBE": -1.09}}, {"step": "5/7 MoSi2(s) → 1/7 Mo5Si3(s) + Si*", "times": "3/5", "reaction_energy_eV": {"rev-vdW-DF2": 0.2, "r²SCAN+rVV10": 0.25, "optB88-vdW": 0.17, "RPBE": 0.26}}, {"step": "5/3 Mo(s) + Si* → 1/3 Mo5Si3(s)", "times": "3/5", "reaction_energy_eV": {"rev-vdW-DF2": -0.64, "r²SCAN+rVV10": -0.76, "optB88-vdW": -0.61, "RPBE": -0.73}}]}, {"dose": "SiHCl3", "sum": "2/7 Mo5Si3(s) + 4 SiHCl3(g) → 10/7 MoSi2(s) + 2 SiCl4(g) + 4 HCl(g)", "steps": [{"step": "SiHCl3(g) → SiHCl3*", "times": "4", "rev-vdW-DF2": [-0.49, 0.0, 4.8, 4.8, 4.8], "r²SCAN+rVV10": [-0.52, 0.0, 4.8, 4.8, 4.8], "optB88-vdW": [-0.56, 0.0, 4.8, 4.8, 4.8], "RPBE": [0.21, 0.21, -0.8, -0.2, 0.3]}, {"step": "SiHCl3* → SiHCl2* + Cl*", "times": "2", "note": "Its top is the highest of several saddles.", "rev-vdW-DF2": [-1.01, 0.01, 12.0, 12.0, 12.0], "r²SCAN+rVV10": [-0.93, 0.0, 12.0, 12.0, 12.0], "optB88-vdW": [-0.89, 0.02, 11.8, 11.8, 11.9], "RPBE": [-0.76, 0.08, 11.1, 11.3, 11.4], "bonds_at_the_saddle": "Si–Cl 2.04 Å", "log10_prefactor": 12.0}, {"step": "SiHCl3* → SiCl3* + H*", "times": "2", "rev-vdW-DF2": [-0.91, 0.0, 12.1, 12.1, 12.1], "r²SCAN+rVV10": [-0.84, 0.0, 12.2, 12.2, 12.2], "optB88-vdW": [-0.79, 0.02, 11.9, 11.9, 11.9], "RPBE": [-0.56, 0.09, 11.1, 11.3, 11.4], "bonds_at_the_saddle": "Si–H 1.53 Å", "log10_prefactor": 12.1}, {"step": "SiHCl2* → SiHCl* + Cl*", "times": "2", "rev-vdW-DF2": [-0.02, 0.18, 10.6, 10.9, 11.2], "r²SCAN+rVV10": [-0.05, 0.18, 10.6, 10.9, 11.2], "optB88-vdW": [0.02, 0.21, 10.3, 10.7, 10.9], "RPBE": [0.07, 0.21, 10.3, 10.6, 10.9], "bonds_at_the_saddle": "Si–Cl 2.57 Å", "log10_prefactor": 12.5}, {"step": "SiHCl* → SiCl* + H*", "times": "2", "rev-vdW-DF2": [0.21, 0.21, 10.8, 11.3, 11.6], "r²SCAN+rVV10": [0.2, 0.2, 11.0, 11.4, 11.7], "optB88-vdW": [0.26, 0.26, 10.3, 10.8, 11.2], "RPBE": [0.26, 0.26, 10.3, 10.8, 11.2], "bonds_at_the_saddle": "Si–H 2.40 Å", "log10_prefactor": 13.1}, {"step": "SiCl* → Cl* + Si*", "times": "2", "rev-vdW-DF2": [-0.14, 0.24, 10.0, 10.4, 10.7], "r²SCAN+rVV10": [-0.07, 0.36, 8.7, 9.3, 9.8], "optB88-vdW": [-0.07, 0.27, 9.6, 10.1, 10.5], "RPBE": [0.12, 0.39, 8.4, 9.1, 9.6], "bonds_at_the_saddle": "Si–Cl 2.30 Å", "log10_prefactor": 12.5}, {"step": "SiCl3* + Cl* → SiCl4*", "times": "2", "note": "Its top is the highest of several saddles.", "rev-vdW-DF2": [1.21, 1.47, -3.3, -0.5, 1.4], "r²SCAN+rVV10": [1.04, 1.39, -2.5, 0.1, 2.0], "optB88-vdW": [1.14, 1.47, -3.3, -0.5, 1.4], "RPBE": [0.78, 1.41, -2.6, 0.0, 1.9], "bonds_at_the_saddle": "Si–Cl 2.14 Å", "log10_prefactor": 12.4}, {"step": "SiCl4* → SiCl4(g)", "times": "2", "rev-vdW-DF2": [0.43, 0.43, 11.7, 12.3, 12.7], "r²SCAN+rVV10": [0.47, 0.47, 11.3, 11.9, 12.4], "optB88-vdW": [0.54, 0.54, 10.6, 11.3, 11.9], "RPBE": [-0.3, 0.0, 13.0, 13.1, 13.1], "log10_prefactor": 16.1}, {"step": "1/7 Mo5Si3(s) + Si* → 5/7 MoSi2(s)", "times": "2", "reaction_energy_eV": {"rev-vdW-DF2": -0.2, "r²SCAN+rVV10": -0.25, "optB88-vdW": -0.17, "RPBE": -0.26}}, {"step": "Cl* + H* → HCl*", "times": "4", "rev-vdW-DF2": [0.87, 0.92, 4.7, 6.5, 7.7], "r²SCAN+rVV10": [0.9, 0.96, 4.3, 6.1, 7.4], "optB88-vdW": [0.83, 0.88, 5.1, 6.8, 8.0], "RPBE": [0.72, 0.74, 6.5, 8.0, 9.1], "bonds_at_the_saddle": "Cl–H 1.33 Å", "log10_prefactor": 14.6}, {"step": "HCl* → HCl(g)", "times": "4", "rev-vdW-DF2": [0.29, 0.29, 11.6, 12.0, 12.2], "r²SCAN+rVV10": [0.32, 0.32, 11.2, 11.7, 12.0], "optB88-vdW": [0.3, 0.3, 11.5, 11.9, 12.2], "RPBE": [-0.12, 0.0, 13.0, 13.1, 13.1], "log10_prefactor": 14.5}]}, {"dose": "H2", "sum": "2 cyclo[CCCHCHCHCH]* + 2 H2(g) → 2 C6H6(g)", "steps": [{"step": "H2(g) → H2*", "times": "2", "rev-vdW-DF2": [-0.38, 0.0, 5.8, 5.7, 5.7], "r²SCAN+rVV10": [-0.45, 0.0, 5.8, 5.7, 5.7], "optB88-vdW": [-0.32, 0.0, 5.8, 5.7, 5.7], "RPBE": [-0.16, 0.0, 4.8, 4.7, 4.7]}, {"step": "H2* → 2 H*", "times": "2", "rev-vdW-DF2": [0.2, 0.24, 10.7, 11.1, 11.3], "r²SCAN+rVV10": [0.16, 0.26, 11.1, 11.4, 11.6], "optB88-vdW": [0.27, 0.27, 9.9, 10.4, 10.7], "RPBE": [0.3, 0.3, 9.7, 10.2, 10.6], "bonds_at_the_saddle": "H–H 1.39 Å", "log10_prefactor": 13.2}, {"step": "cyclo[CCCHCHCHCH]* + H* → cyclo[CCHCHCHCHCH]*", "times": "2", "rev-vdW-DF2": [-0.37, 0.4, 9.1, 9.9, 10.4], "r²SCAN+rVV10": [-0.4, 0.45, 8.7, 9.5, 10.1], "optB88-vdW": [-0.41, 0.4, 9.2, 9.9, 10.4], "RPBE": [-0.28, 0.38, 9.4, 10.1, 10.6], "bonds_at_the_saddle": "C–H 1.62 Å", "log10_prefactor": 13.4}, {"step": "cyclo[CCHCHCHCHCH]* + H* → C6H6*", "times": "2", "rev-vdW-DF2": [-0.2, 0.81, 5.2, 6.7, 7.8], "r²SCAN+rVV10": [-0.2, 0.91, 4.2, 5.9, 7.1], "optB88-vdW": [-0.38, 0.71, 6.2, 7.6, 8.5], "RPBE": [-0.76, 0.3, 10.6, 11.2, 11.6], "bonds_at_the_saddle": "C–H 1.73 Å", "log10_prefactor": 13.8}, {"step": "C6H6* → C6H6(g)", "times": "2", "rev-vdW-DF2": [0.53, 0.53, 10.2, 11.0, 11.5], "r²SCAN+rVV10": [0.58, 0.58, 9.6, 10.5, 11.1], "optB88-vdW": [0.62, 0.62, 9.2, 10.2, 10.8], "RPBE": [-0.25, 0.0, 13.0, 13.1, 13.1], "log10_prefactor": 15.6}]}]}, "competing_reactions": {"fastest_steps_of_each_reactant_and_ligand": {"Mo(C6H6)2*": [{"step": "Mo(C6H6)2* → Mo(C6H6)2(g)", "rev-vdW-DF2": [0.96, 0.96, 7.0, 8.5, 9.6], "r²SCAN+rVV10": [1.09, 1.09, 5.6, 7.4, 8.6], "optB88-vdW": [1.08, 1.08, 5.7, 7.5, 8.7], "RPBE": [0.01, 0.01, 13.0, 13.1, 13.1], "log10_prefactor": 17.0}, {"step": "Mo(C6H6)2* → Mo(cyclo[CCHCHCHCHCH])(C6H6)* + H*", "values": "as above"}, {"step": "Mo(C6H6)2* → Mo(C6H6)* + C6H6*", "note": "Its top isn't a converged saddle, but is held where a learned potential's was.", "rev-vdW-DF2": [-2.21, -9.8, -5.6, -2.7], "r²SCAN+rVV10": [-2.22, 2.35, -10.8, -6.5, -3.5], "optB88-vdW": [-2.18, 2.22, -9.4, -5.3, -2.5], "RPBE": [-1.77, 2.04, -7.5, -3.8, -1.2], "log10_prefactor": 14.2}], "SiHCl3*": [{"step": "SiHCl3* → SiCl3* + H*", "values": "as above"}, {"step": "SiHCl3* → SiHCl2* + Cl*", "values": "as above"}, {"step": "SiHCl3* → SiHCl3(g)", "rev-vdW-DF2": [0.49, 0.49, 11.2, 12.0, 12.5], "r²SCAN+rVV10": [0.52, 0.52, 10.9, 11.7, 12.2], "optB88-vdW": [0.56, 0.56, 10.5, 11.3, 11.9], "RPBE": [-0.21, 0.0, 13.0, 13.1, 13.1], "log10_prefactor": 16.2}], "H2*": [{"step": "H2* → H2(g)", "values": "as above"}, {"step": "H2* → 2 H*", "values": "as above"}], "C6H6*": [{"step": "C6H6* → C6H6(g)", "values": "as above"}, {"step": "C6H6* → cyclo[CCHCHCHCHCH]* + H*", "rev-vdW-DF2": [0.2, 1.01, 3.0, 4.6, 5.7], "r²SCAN+rVV10": [0.2, 1.11, 1.9, 3.7, 5.0], "optB88-vdW": [0.38, 1.09, 2.1, 3.8, 5.1], "RPBE": [0.76, 1.06, 2.4, 4.1, 5.3], "bonds_at_the_saddle": "C–H 1.73 Å", "log10_prefactor": 13.5}]}, "the_precursor_alone": {"about": "One dose and purge of the precursor on the clean face at 400 °C, in rev-vdW-DF2's simulation.", "gases_given_off_less_taken_up_per_nm2": {"H2(g)": 5.5, "Mo(C6H6)2(g)": -1.5, "C2H2(g)": 0.055}, "left_on_each_nm2": {"C2*": 3.8, "cyclo[CCCHCHCHCH]*": 1.7}, "one_of_its_routes": "Mo(C6H6)2(g) → Mo(s) + 2 cyclo[CCCHCHCHCH]* + 2 H2(g)", "steps": [{"step": "Mo(C6H6)2(g) → Mo(C6H6)2*", "values": "as above"}, {"step": "Mo(C6H6)2* → Mo(cyclo[CCHCHCHCHCH])(C6H6)* + H*", "values": "as above"}, {"step": "Mo(cyclo[CCHCHCHCHCH])(C6H6)* → Mo(C6H6)* + cyclo[CCHCHCHCHCH]*", "values": "as above"}, {"step": "Mo(C6H6)* → Mo(cyclo[CCHCHCHCHCH])* + H*", "values": "as above"}, {"step": "Mo(cyclo[CCHCHCHCHCH])* → Mo* + cyclo[CCHCHCHCHCH]*", "values": "as above"}, {"step": "cyclo[CCHCHCHCHCH]* → cyclo[CCCHCHCHCH]* + H*", "times": "2", "values": "as above"}, {"step": "2 H* → H2*", "times": "2", "values": "as above"}, {"step": "H2* → H2(g)", "times": "2", "values": "as above"}, {"step": "Mo* → Mo(s)", "values": "as above"}]}, "by_thermodynamics": {"about": "Each reactant's most favourable overall reaction by itself or with the film, whatever its rate, among the calculated solids and this network's gases, by rev-vdW-DF2's free energy at 300 °C.", "Mo(C6H6)2": {"reaction": "69/4 Mo3Si(s) + Mo(C6H6)2(g) → 23/4 Mo5Si3(s) + 12 Mo2C(s) + 6 H2(g)", "electronic energy, and free energy at 200, 300 and 400 °C with each gas at 1 bar, in eV": {"rev-vdW-DF2": [-4.71, -9.29, -9.92, -10.58], "r²SCAN+rVV10": [-2.77, -7.35, -7.99, -8.64], "optB88-vdW": [-4.64, -9.22, -9.86, -10.52], "RPBE": [-1.45, -6.02, -6.66, -7.32]}, "agreement": "The functionals agree on the sign at 300 °C, where they differ by up to 3.26 eV, or 38% of its mean size."}, "SiHCl3": {"reaction": "5/16 Mo3Si(s) + SiHCl3(g) → 3/16 Mo5Si3(s) + 3/4 SiCl4(g) + 1/2 H2(g)", "electronic energy, and free energy at 200, 300 and 400 °C with each gas at 1 bar, in eV": {"rev-vdW-DF2": [-0.18, -0.26, -0.27, -0.28], "r²SCAN+rVV10": [-0.19, -0.27, -0.28, -0.29], "optB88-vdW": [-0.14, -0.21, -0.22, -0.23], "RPBE": [-0.11, -0.18, -0.2, -0.21]}, "agreement": "The functionals agree on the sign at 300 °C, where they differ by up to 0.08 eV, or 33% of its mean size."}, "H2": "none"}, "decomposition_in_the_gas": {"method": "Single points in Gaussian bases in our DFT code, on PBE0-D3(BJ) structures, for the single steps that a search with the learned potential OrbMol-v2 found likeliest. Saddles have transition-state theory's rates, and bonds that break without one a ceiling, from rejoining at every collision. The rates are for 10 Pa of the vapour in 100 Pa of N2, and are forward ones alone, so less is lost where the products rejoin. Surfaces, chains and routes of several steps aren't counted, and can be far faster. Against 5 measured rates of silanes' and aluminium alkyls' eliminations at high pressure, the rates were off by a mean factor of 18.1 in ωB97M-V, 19.8 in PBE0-D3(BJ) and 86.0 in r²SCAN-D4. As free-energy barriers, in ωB97M-V, 8 differences between them of over 0.2 eV (0.68 on average) were 29% off, and 100% had the right sign. So ωB97M-V missed our pass mark (tenfold, with differences under 50% off and 85% right in sign). No transition metal's rate was checked, nor the slowing at low pressure. These rates aren't in the simulation.", "Mo(C6H6)2": {"fastest_at_400_°C": "Mo(C6H6)2 → Mo(C6H6) + C6H6", "doubts": ["Some of these results are doubtful; see the notes after them."], "log10 of a ceiling on the calculated channels' forward rate per second at 200, 300 and 400 °C": {"ωB97M-V": [-17.1, -10.8, -6.5], "PBE0-D3(BJ)": [-18.5, -12.0, -7.5], "r²SCAN-D4": [-19.0, -12.4, -7.8], "ωB97M(2)": [-22.4, -15.2, -10.2], "CCSD(T)": [-21.3, -14.3, -9.4]}, "notes_on_the_results": {"doubts": ["ωB97M-V's energy of Mo(C6H6)2 → Mo(C6H6) + C6H6 is 38 kJ/mol below CCSD(T)'s 370 (both electronic), so the main value is unsure."]}}, "SiHCl3": {"fastest_at_400_°C": "SiHCl3 → SiCl2 + HCl", "log10 of the calculated channels' forward rate per second at 200, 300 and 400 °C": {"ωB97M-V": [-18.0, -12.5, -8.6], "PBE0-D3(BJ)": [-16.2, -11.0, -7.4], "r²SCAN-D4": [-15.6, -10.5, -7.0], "ωB97M(2)": [-18.8, -13.1, -9.2], "CCSD(T)": [-18.4, -12.8, -8.9]}}, "H2": {"fastest_at_400_°C": "H2 → 2 H", "log10 of a ceiling on the calculated channels' forward rate per second at 200, 300 and 400 °C": {"ωB97M-V": [-39.8, -31.6, -25.8], "PBE0-D3(BJ)": [-38.0, -30.1, -24.5], "r²SCAN-D4": [-39.4, -31.3, -25.6], "ωB97M(2)": [-39.8, -31.6, -25.8], "CCSD(T)": [-40.2, -31.9, -26.1]}}}}, "simulated_growth": {"about": "Simulated every 25 °C. Growth is the metal's atoms a nm² in the last cycle, and counts from 0.15. It's unlimited, as in chemical vapour deposition, if it's over 30 or if a dose of the precursor by itself still deposits over a quarter as much after 200 to 1,900 s of it, on the shared steps, which lack any traps or routes that this cycle's add. That deposit may then still be changing, by tenfold or more. What one reactant deposits otherwise is named at about that share, and etching is a net loss of the metal. Such rates assume an endless supply of gas. Self-limited growth needn't be saturated, since the cycle may clear the residues that stop a reactant by itself. A window is where growth is self-limited, the metal's share of the deposit is within 9 at.% of the film's, the precursor doesn't go on depositing with its residues, and no foreign solid is named. One is named only if it's favoured at the end of every dose (in unlimited growth, of the precursor's), among the elements and the incomplete set of compounds, nearly all binary, that were calculated. The face also has to hold over one atom a nm² of each of its foreign elements, even if only in whole ligands, so a solid may be favoured within a window too. Of several, the one that gains most for each of its atoms is named, though another may be more stable. All four functionals put every checked deposition from a halide, a carbonyl or RuO4 too far uphill, by about half of its enthalpy's mean size, so a lack of growth, or etching, may be false even where they agree.", "doubt": "The precursor's carbon has no sink in the model's main runs, so any that stays shuts the face, and limits the growth by assumption. A lack of deposition by the precursor alone, or a window's upper end, is therefore no sign that it's stable. In the other limit, if its carbon can also become graphite with no barrier, which may be too easy, the precursor alone first goes on depositing at 300 °C in rev-vdW-DF2. Only bare C atoms and chains become graphite, so any other fragments can jam the face, and delay that by over 100 K. ", "rev-vdW-DF2": {"outcomes": {"50 to 125 °C": "no growth of Mo3Si", "150 to 175 °C": "no growth of Mo3Si, with solid SiC favoured", "200 to 225 °C": "no growth of Mo3Si, with solid C favoured", "250 to 500 °C": "self-limited growth, off the film's composition, with solid C favoured", "525 to 650 °C": "self-limited growth, off the film's composition"}, "°C": [100, 150, 200, 250, 300, 350, 400], "Mo in a cycle": [0, 0, 0.018, 0.28, 0.5, 0.88, 1.2], "Si in a cycle": [0, 0, 0.035, 0.56, 0.96, 1.7, 2.1], "Mo from the precursor alone, with no sink for its carbon": [0, 0, 0, 0.017, 0, 0, 0], "Mo from the precursor alone, if its residues can form solids, and its carbon graphite, with no barrier": [0, 0, 0, 0.017, 0.43, 2.1, 16], "C left in broken ligands by its first dose": [9.3, 9.3, 9.3, 9.8, 15, 19, 18], "at_225_°C_where_the_cycles_give_no_growth": {"left_on_each_nm2": {"Si*": 3.3, "Mo(C6H6)*": 2.1, "CHCHC*": 0.8}, "most_limiting_step": "Mo(C6H6)* → Mo(cyclo[CCHCHCHCHCH])* + H*, in the dose and purge of SiHCl3. Its barrier on the bare face is 1.67 eV. Made ten times faster both ways, it raises the growth a few cycles later from 0.099 to 0.41, the most of 25 tried that pile up no residue. Over the last 20 of 200 more cycles the mean growth is 0.26 with that haste, and 0.097 without."}}, "r²SCAN+rVV10": {"outcomes": {"50 to 175 °C": "no growth of Mo3Si", "200 to 250 °C": "no growth of Mo3Si, with solid SiC favoured", "275 °C": "self-limited growth, off the film's composition, with solid SiC favoured", "300 to 400 °C": "self-limited growth, off the film's composition, with solid C favoured", "425 to 650 °C": "self-limited growth, off the film's composition"}, "°C": [100, 150, 200, 250, 300, 350, 400], "Mo in a cycle": [0, 0, 0, 0.065, 0.5, 1.1, 1.4], "Si in a cycle": [0, 0, 0, 0.13, 1.0, 2.3, 2.8], "Mo from the precursor alone, with no sink for its carbon": [0, 0, 0, 0.0099, 0, 0, 0], "Mo from the precursor alone, if its residues can form solids, and its carbon graphite, with no barrier": [0, 0, 0, 0.0099, 0, 0.73, 2.7], "C left in broken ligands by its first dose": [9.3, 9.3, 9.3, 9.4, 11, 18, 18], "at_250_°C_where_the_cycles_give_no_growth": {"left_on_each_nm2": {"Si*": 6.2, "Mo(C6H6)*": 1.9, "CHCHC*": 1.2, "Mo(cyclo[CCHCHCHCHCH])*": 0.091}, "most_limiting_step": "Mo(C6H6)* → Mo(cyclo[CCHCHCHCHCH])* + H*, in the dose and purge of SiHCl3. Its barrier on the bare face is 1.75 eV. Made ten times faster both ways, it raises the growth a few cycles later from 0.064 to 0.19, the most of 26 tried that pile up no residue. Over the last 20 of 200 more cycles the mean growth is 0.099 with that haste, and 0.059 without."}}, "optB88-vdW": {"outcomes": {"50 to 75 °C": "no growth of Mo3Si", "100 °C": "no growth of Mo3Si, with solid C favoured", "125 to 200 °C": "no growth of Mo3Si, with solid SiC favoured", "225 to 250 °C": "no growth of Mo3Si, with solid C favoured", "275 to 400 °C": "self-limited growth, off the film's composition, with solid C favoured", "425 to 575 °C": "self-limited growth, off the film's composition", "600 to 650 °C": "self-limited growth"}, "°C": [100, 150, 200, 250, 300, 350, 400], "Mo in a cycle": [0, 0, 0, 0.11, 0.68, 1.1, 1.4], "Si in a cycle": [0.037, 0, 0.0055, 0.21, 1.2, 1.9, 2.3], "Mo from the precursor alone, with no sink for its carbon": [0, 0, 0, 0.0097, 0, 0, 0], "Mo from the precursor alone, if its residues can form solids, and its carbon graphite, with no barrier": [0, 0, 0, 0.0097, 0.069, 1.3, 4.4], "still_changing_in_the_last_cycle": "50 °C", "C left in broken ligands by its first dose": [9.3, 9.3, 9.3, 9.4, 11, 18, 18], "at_250_°C_where_the_cycles_give_no_growth": {"left_on_each_nm2": {"Mo(C6H6)*": 2.6, "Si*": 2.2, "CHCHC*": 0.075}, "most_limiting_step": "Mo(C6H6)* → Mo(cyclo[CCHCHCHCHCH])* + H*, in the dose and purge of SiHCl3. Its barrier on the bare face is 1.75 eV. Made ten times faster both ways, it raises the growth a few cycles later from 0.11 to 0.7, the most of 21 tried that pile up no residue. Over the last 20 of 200 more cycles the mean growth is 0.64 with that haste, and 0.11 without."}}, "RPBE": {"outcomes": {"50 to 650 °C": "no growth of Mo3Si"}, "°C": [100, 150, 200, 250, 300, 350, 400], "Mo in a cycle": [0, 0, 0, 0, 0, 0, -0.0077], "Si in a cycle": [0, 0, 0, 0, 0, 0, 0], "Mo from the precursor alone, with no sink for its carbon": [0, 0, 0, 0, 0, 0, 0], "Mo from the precursor alone, if its residues can form solids, and its carbon graphite, with no barrier": [0, 0, 0, 0, 0, 0, 0], "still_changing_in_the_last_cycle": "100 °C", "C left in broken ligands by its first dose": [0, 0, 0, 0, 0, 0, 0], "at_400_°C_where_the_cycles_give_no_growth": {"left_on_each_nm2": {}}}, "rev-vdW-DF2, if every adsorbate crowds every other": {"50 to 75 °C": "no growth of Mo3Si", "100 to 225 °C": "no growth of Mo3Si, with solid MoC favoured", "250 to 275 °C": "self-limited growth, with solid C favoured", "300 to 375 °C": "self-limited growth, off the film's composition, with solid C favoured", "400 to 500 °C": "self-limited growth, with solid C favoured", "525 to 650 °C": "self-limited growth"}, "rev-vdW-DF2, if a metal atom can join or leave the film with one halogen, as at a kink": {"50 to 125 °C": "no growth of Mo3Si", "150 to 175 °C": "no growth of Mo3Si, with solid SiC favoured", "200 to 225 °C": "no growth of Mo3Si, with solid C favoured", "250 to 500 °C": "self-limited growth, off the film's composition, with solid C favoured", "525 to 650 °C": "self-limited growth, off the film's composition"}}, "one_simulated_cycle": {"about": "Cycle 8 of rev-vdW-DF2's simulation at 325 °C, on each nm². Only the largest amounts are given.", "doses": [{"dose": "Mo(C6H6)2", "gases_given_off_less_taken_up": {"H2(g)": 1.6, "Mo(C6H6)2(g)": -0.62}, "left_after_its_purge": {"C2*": 4.1, "Si*": 2.2, "CHCHC*": 1.1, "cyclo[CCCHCHCHCH]*": 0.55}, "change_in_solids": {"Mo5Si3(s)": 0.1, "MoSi2(s)": 0.081}}, {"dose": "SiHCl3", "gases_given_off_less_taken_up": {"SiHCl3(g)": -360, "SiCl2(g)": 200, "H2(g)": 160, "SiCl4(g)": 160, "HCl(g)": 41, "SiH2Cl2(g)": 0.069}, "left_after_its_purge": {"C2*": 3.7, "Cl*": 3.4, "Si*": 2.1, "CHCHC*": 1.4, "cyclo[CCCHCHCHCH]*": 0.54, "SiCl*": 0.069}, "change_in_solids": {"MoSi2(s)": 0.84, "Mo5Si3(s)": -0.16}}, {"dose": "H2", "gases_given_off_less_taken_up": {"H2(g)": -4.0, "HCl(g)": 3.5, "C6H6(g)": 0.97, "C2H4(g)": 0.74, "CH4(g)": 0.12}, "left_after_its_purge": {"C2*": 3.5, "Si*": 2.7, "CHCHC*": 0.11, "C*": 0.074}, "change_in_solids": {"MoSi2(s)": -0.34, "Mo5Si3(s)": 0.067}}]}, "simulated_window_up_to_400_°C": {"rev-vdW-DF2": "none", "r²SCAN+rVV10": "none", "optB88-vdW": "none", "RPBE": "none", "agreement": "No functional has one.", "rev-vdW-DF2, if every adsorbate crowds every other": "none", "rev-vdW-DF2, if a metal atom can join or leave the film with one halogen, as at a kink": "none", "self-limited growth, without the window's other conditions": {"rev-vdW-DF2": "250 to 400 °C", "r²SCAN+rVV10": "275 to 400 °C", "optB88-vdW": "275 to 400 °C", "RPBE": "none"}}}